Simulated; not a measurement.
{"formula": "Ba2Sn2Ge", "space_group": "C2/m", "property": "plasma frequency and Fermi velocity", "method": {"name": "r²SCAN", "program": "The DFT code and BoltzTraP2 26.3.1", "known_error": "In our tests on 28 metals, its plasma frequencies missed the measured ones by 13% in the median and were mostly too high, most of all in the magnets Fe and FeSn, at 1.7 and 2.6 times the measured."}, "notes": ["BoltzTraP2 interpolated the bands from 518 irreducible k-points. The sums over the Fermi surface are at 300 K, without spin–orbit coupling. The plasma frequency is Drude's, unscreened. All electrons are taken to have one mean free path λ, which isn't calculated. Correlations that make electrons heavier are left out."], "structure": {"cell": {"a": 12.808, "b": 5.184, "c": 11.587, "beta": 116.84}, "sites": [["Ba", "4i", 0.0069, 0, 0.165], ["Ba", "4i", 0.1818, 0, 0.6127], ["Sn", "4i", 0.3073, 0, 0.9429], ["Sn", "4i", 0.4755, 0, 0.6152], ["Ge", "4i", 0.2913, 0, 0.1732]], "relaxed_in": "r²SCAN", "starting_structure": "a calculated one from the Alexandria database"}, "values": {"plasma_frequency_eV": 2.11, "rms_fermi_velocity_1e5_m_per_s": 3.63, "resistivity_times_mean_free_path_1e-16_ohm_m2": 46.2, "lowest_plasma_frequency_eV": 0.95, "highest_plasma_frequency_eV": 3.3, "resistivity_times_mean_free_path_along_best_axis_1e-16_ohm_m2": 21.5, "resistivity_times_mean_free_path_along_worst_axis_1e-16_ohm_m2": 138}, "ground_state": {"method": "r²SCAN", "program": "dft", "energy_above_hull_meV_per_atom": 114, "magnetic_order": "none"}, "notes_on_the_results": {"notes": ["The plasma frequency is 3.30 eV along b, 1.27 at 5° from the normal to the ab plane and 0.95 at 5° from a, with a root mean square of 2.11. On their own k-mesh, these sums have 0.44 states per eV and atom at the Fermi level.", "The resistivity times λ is 21.5 × 10⁻¹⁶ Ω m² along b, 89.9 normal to the ab plane and 138 along a, with a harmonic mean of 46.2."]}, "run_times": {"this_property": ["r²SCAN single point with band energies, 5 runs (10 atoms, 144 k-points): from 19 s (bands at 184 k-points) to 72 s (bands at 320 k-points) on 16 vCPUs, summing to 3.1 min.", "BoltzTraP2, band interpolation and Boltzmann transport, 3 runs (10 atoms): from 3 s (4 bands, 69 irreducible k-points) to 5 s (5 bands, 518 irreducible k-points) on 4 vCPUs (AMD EPYC), summing to 11 s.", "Together these used 50 vCPU-minutes."]}}